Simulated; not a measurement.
{"formula": "Y2IrGe2", "space_group": "P4/mbm", "property": "Bader charges", "method": {"name": "r²SCAN, with Bader's analysis of the density", "program": "our DFT code", "known_error": "In our tests on over 100 crystals, our DFT code's and VASP's mean charges of an element differed by 0.01 e in the median, and by about 0.3 e at most, in perchlorates, where our DFT code's match a calculation with all the electrons."}, "notes": ["A Bader charge is not an oxidation state: in a salt it's usually smaller, and in an alloy it also counts how the atoms share the space.", "Our own script averages the atoms' charges, and gives any maximum of the density on a bond between two like atoms of a non-metal or metalloid to those atoms.", "Electrons between the atoms, as in an electride, count as an atom's unless the density has a maximum there.", "The values leave out spin–orbit coupling."], "caution": "The crystal's structure or ground state is in some doubt; see the notes after the results.", "structure": {"cell": {"a": 6.665, "c": 4.446}, "sites": [["Y", "4g", 0.1749, 0.6749, 0], ["Ir", "2b", 0, 0, 0.5], ["Ge", "4h", 0.3642, 0.8642, 0.5]], "relaxed_in": "r²SCAN", "starting_structure": "a calculated one from the Open Quantum Materials Database"}, "values": {"mean_charges_e": {"Y": 1.58, "Ir": -1.38, "Ge": -0.89}, "mean_basin_volumes_Å3": {"Y": 15.4, "Ir": 26.7, "Ge": 20.6}}, "ground_state": {"method": "r²SCAN", "program": "our DFT code", "energy_above_hull_meV_per_atom": 49, "magnetic_order": "none"}, "notes_on_the_results": {"notes": ["The remaining notes are on the crystal's structure and ground state.", "The crystal lies 49 meV per atom above another structure of this formula, one from Alexandria in space group C2/m."]}, "run_times": {"this_property": ["Our DFT code, r²SCAN single point with Bader charges (10 atoms, 432 k-points): 37 s on 4 vCPUs (Intel Xeon)."]}}